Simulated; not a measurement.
{"subject": "SiGe with C on 0.926% of the Ge sites (2.2×10²⁰ cm⁻³)", "series": ["Dopants on 0.926% of the Ge sites of SiGe (2.2×10²⁰ cm⁻³)", "C on Ge in SiGe"], "host": {"name": "SiGe", "space_group": "F-43m", "conventional_vectors_ang": {"a": [5.547, 0.0, 0.0], "b": [0.0, 5.547, 0.0], "c": [0.0, 0.0, 5.547]}, "about": "Its lattice was relaxed beforehand in our DFT code, with r²SCAN. It's an ordered model of an alloy whose real crystals are usually disordered.", "conduction_edge_at": "0.83 of the way from Γ to X", "valence_edge_at": "Γ"}, "cell": {"about": "One neutral dopant in a periodic cell with the undoped lattice, so the dopants form an ordered array, all of them substitutional, with no pairs, clusters or compensating defects. It doesn't show whether so much can be dissolved, or how much of it would be active in a real sample. In particular, one neutral dopant can't form a negative DX centre by taking another's electron.", "formula": "Ge107Si108C", "nearest_dopants_apart_ang": 16.6, "vectors_ang": [[16.64, 0.0, 0.0], [0.0, 16.64, 0.0], [0.0, 0.0, 16.64]]}, "structure": {"method": "r²SCAN in VASP 6.6.1 (our patched build), on a k-mesh of 3×3×3, through Γ, with our own optimiser. PBEsol first relaxed 6 starts with no symmetry in a cell of 64 atoms: the dopant on its site, with its neighbours moved out or in, with a bond broken in either of two ways, and shaken. r²SCAN then relaxed the lowest few there, each with the symmetry that it nearly had, and the best once more with no symmetry and a bond stretched. The lowest, and up to three others that might be lower at this concentration, were then relaxed in this cell. A form with less symmetry is taken only if it's lower by about 0.03 eV. In r²SCAN, a dopant whose valence differs from the replaced atom's began with a moment, and unless one is given lost it, or was lower without it. A hybrid's own relaxation, which wasn't run, might trap a carrier that this leaves free.", "site": "Ge site, beside 4 Si", "point_group": "-43m", "keeps_the_site's_symmetry": true, "dopant's_move_ang": 0.0, "bonds_ang": ["Si 2.022", "Si 2.022", "Si 2.022", "Si 2.022"], "the_replaced_atom's_bonds_ang": ["Si 2.402", "Si 2.402", "Si 2.402", "Si 2.402"], "atoms_near_the_dopant_ang": ["C 0.000 0.000 0.000", "Si -1.167 -1.167 1.168", "Si -1.167 1.168 -1.167", "Si 1.168 -1.167 -1.167", "Si 1.168 1.168 1.168", "Ge -0.006 2.692 2.692", "Ge 0.006 2.692 -2.692", "Ge 0.006 -2.692 2.692", "Ge -0.006 -2.692 -2.692", "Ge 2.692 -0.006 2.692", "Ge 2.692 0.006 -2.692", "Ge 2.692 2.692 -0.006", "Ge 2.692 -2.692 0.006", "Ge -2.692 0.006 2.692", "Ge -2.692 -0.006 -2.692", "Ge -2.692 2.692 0.006", "Ge -2.692 -2.692 -0.006"]}, "lattice_strain": {"method": "r²SCAN in VASP 6.6.1 (our patched build): the doped cell's stress, less the undoped cell's and corrected for the plane waves' cutoff and the forces left on its atoms, over the host's stiffness. This is the strain that would free the cell, to first order, averaged over the dopant's orientations. It includes the free carriers' own effect. The bands below are at the undoped lattice, and the gap's further change is the undoped host's under this strain, in r²SCAN.", "known_error": "Against measured lattices, for 17 dopants in Si, Ge, diamond, GaAs, GaSb and two oxides, the median error in the strain over the dopants' density was 0.25 Å³, or 9%, with every sign right, which passed our check. In those oxides, Nb's in SrTiO₃ was 1% too large, and Sn's in In₂O₃ 37% too small. It has no layered host.", "mean_linear_strain_percent": -0.206, "linear_strain_over_the_dopants'_density_ang3": -9.49, "gap's_further_change_eV": -0.01}, "bands": {"method": "Each method is a self-consistent run in VASP 6.6.1 (our patched build) on the structure above, with a Gaussian smearing of 0.08 eV and no spin–orbit coupling. Our own script unfolds its orbitals by projecting them on the host's Bloch states. A doped cell's band edge is where most of the weight of the host's edge state has gone, so the dopant's own states may lie in the gap beyond it. Where the dopant splits degenerate states, an edge or valley is the mean of those that fold onto one k-point of the cell. Changes are from the same cell with no dopant, and an edge's own shift is against the mean potential at the cores of the host's atoms beyond the dopant's neighbours. A share on an atom is that of the weight within all the atoms' spheres. Carriers count as free where over half of their orbital (or 35%, if that gives a whole number of them) lies on the host's few states nearest the edge, or nearly all on its nearest dozen, and the edge itself holds some. Two filled orbitals that share one such state evenly count as one. The plane waves reach 430 eV, with the PAW files C_GW, Ge_GW and Si_GW. The array folds host states near the conduction edge onto each other, and the dopant's self-consistent potential mixes them. The scattering potential is the root-mean-square matrix element between those that first become nearly level, about 0.00 eV from the edge and 0.38 Å⁻¹ apart, times the cell's volume. Where a second band is nearly level at the same wavevector, the mean includes the element with it too, which may be zero by symmetry. In the Born approximation the rate of scattering between them goes as its square. It isn't a mobility, and says nothing of scattering between other states. It's left out where the dopant mixes them strongly with further levels.", "known_error": "For 11 isovalent dopants in tetrahedral hosts and In₂O₃, HSE06's change of gap, with the lattice free, always had the measured sign, and a median error of 0.02 eV, or 18% (15 to 34% in the meta-GGAs). It missed our check on the differences between one host's dopants. In our tests on F in ZnO and Al in Si, a cutoff of 620 eV with finer grids moved the meta-GGAs' change of gap, Fermi level and mass by at most 1%. For Al in 54 atoms of Si, a finer k-mesh moved HSE06's by 3%, 1% and under 1%. The array's shape matters. For 147 dopants in two shapes of cell, scaled to one concentration, r²SCAN's change of gap differed by a median of 0.012 eV (28% of it), and for one in ten by over 0.04 eV, or more than its own size.", "r²SCAN, a meta-GGA": {"k_mesh": "3×3×3, through Γ", "spin": "It was run without spin.", "outcome": "It gives no free carriers.", "undoped_gap_eV": 0.774, "gap_change_eV": -0.002, "conduction_edge": {"shift_eV": -0.008, "weight_kept_percent": 98, "on_the_dopant_percent": 0.3}, "valence_edge": {"shift_eV": -0.006, "weight_kept_percent": 98, "on_the_dopant_percent": 0.4}, "gap_between_the_cell's_filled_and_empty_bands_at_the_k_points_run_eV": 0.756, "next_valleys": [{"band": "conduction", "at": "L", "from_the_edge_when_undoped_eV": 0.421, "change_eV": -0.065}], "conduction_band_at_the_level_that_one_electron_for_each_dopant_would_reach": {"slope_over_the_undoped_band's": 0.98, "at_each_pair_of_k_points": [0.98, 0.98], "with_only_the_seven_nearest_put_down_to_the_array": 0.98, "with_the_array's_own_slowing": 0.98, "weight_kept_percent": 95, "on_the_dopant_percent": 0.5, "on_the_replaced_atom_when_undoped_percent": 0.5}, "scattering_potential_for_electrons_eV_ang3": 75.0}, "TASK, a meta-GGA made for band gaps": {"k_mesh": "3×3×3, through Γ", "spin": "It was run without spin.", "outcome": "It gives no free carriers.", "undoped_gap_eV": 1.106, "gap_change_eV": -0.006, "conduction_edge": {"shift_eV": -0.012, "weight_kept_percent": 97, "on_the_dopant_percent": 0.3, "split_between": [{"shift_eV": -0.036, "weight_percent": 48}, {"shift_eV": 0.011, "weight_percent": 49}]}, "valence_edge": {"shift_eV": -0.007, "weight_kept_percent": 98, "on_the_dopant_percent": 0.4}, "gap_between_the_cell's_filled_and_empty_bands_at_the_k_points_run_eV": 1.076, "next_valleys": [{"band": "conduction", "at": "L", "from_the_edge_when_undoped_eV": 0.541, "change_eV": null}], "conduction_band_at_the_level_that_one_electron_for_each_dopant_would_reach": {"slope_over_the_undoped_band's": 0.98, "at_each_pair_of_k_points": [0.98, 0.98], "with_only_the_seven_nearest_put_down_to_the_array": 0.98, "with_the_array's_own_slowing": 0.98, "weight_kept_percent": 94, "on_the_dopant_percent": 0.4, "on_the_replaced_atom_when_undoped_percent": 0.5}, "scattering_potential_for_electrons_eV_ang3": 110.0}, "LAK, a meta-GGA made for gaps and bonding": {"k_mesh": "3×3×3, through Γ", "spin": "It was run without spin.", "outcome": "It gives no free carriers.", "undoped_gap_eV": 1.112, "gap_change_eV": -0.004, "conduction_edge": {"shift_eV": -0.008, "weight_kept_percent": 98, "on_the_dopant_percent": 0.4}, "valence_edge": {"shift_eV": -0.004, "weight_kept_percent": 98, "on_the_dopant_percent": 0.3}, "gap_between_the_cell's_filled_and_empty_bands_at_the_k_points_run_eV": 1.092, "next_valleys": [{"band": "conduction", "at": "L", "from_the_edge_when_undoped_eV": 0.451, "change_eV": -0.086}], "conduction_band_at_the_level_that_one_electron_for_each_dopant_would_reach": {"slope_over_the_undoped_band's": 0.97, "at_each_pair_of_k_points": [0.98, 0.97], "with_only_the_seven_nearest_put_down_to_the_array": 0.97, "with_the_array's_own_slowing": 0.97, "weight_kept_percent": 94, "on_the_dopant_percent": 0.6, "mostly_in_its_shell": "s", "on_the_replaced_atom_when_undoped_percent": 0.5}, "scattering_potential_for_electrons_eV_ang3": 73.0}, "no_result": {"HSE06": "It wasn't run in this cell."}, "agreement": "The methods agree on the number of free carriers. At the undoped lattice the gap changes by no more than 0.01 eV in r²SCAN, TASK and LAK."}, "run_times": ["PBEsol relaxation of a doped cell in VASP, 6 runs (64 atoms): 233 to 695 s each on 8 vCPUs (AMD EPYC, Intel Xeon).", "r²SCAN relaxation of a doped cell in VASP (64 atoms): 457 s on 16 vCPUs (AMD EPYC).", "r²SCAN relaxation of a doped cell in VASP, 3 runs (64 to 216 atoms): 1,287 to 6,833 s each on 32 vCPUs (AMD EPYC, Intel Xeon).", "r²SCAN bands of the doped cell in VASP (216 atoms): 2,398 s on 32 vCPUs (AMD EPYC).", "r²SCAN bands of the undoped cell in VASP (216 atoms): 2,118 s on 32 vCPUs (AMD EPYC).", "TASK bands of the doped cell in VASP (216 atoms): 2,745 s on 32 vCPUs (AMD EPYC).", "TASK bands of the undoped cell in VASP (216 atoms): 2,529 s on 32 vCPUs (AMD EPYC).", "LAK bands of the doped cell in VASP (216 atoms): 2,648 s on 32 vCPUs (AMD EPYC).", "LAK bands of the undoped cell in VASP (216 atoms): 3,214 s on 32 vCPUs (AMD EPYC).", "r²SCAN stress of the doped cell in VASP (216 atoms): 9,822 s on 32 vCPUs (AMD EPYC).", "r²SCAN stress of the undoped cell in VASP (216 atoms): 3,631 s on 32 vCPUs (AMD EPYC)."]}